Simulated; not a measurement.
{"formula": "EuTe", "space_group": "Fm-3m", "property": "sound speeds, the Debye temperature, and rough estimates of the thermal conductivity", "method": {"name": "Christoffel's equation for sound, starting from the crystal as relaxed in revPBE", "program": "dft", "run_in": "revPBE", "by_quantity": ["Debye temperature, longitudinal speed of sound, transverse speed of sound: revPBE, from the elastic constants"], "in_general": "The elastic constants, from strained cells in the ground state's own method, give the speeds and the Debye temperature. Cahill's model gives the conductivity of a glass, and Slack's formula a rough one for the crystal, with no scattering calculated and the anharmonicity guessed from Poisson's ratio. In our test on 51 measured crystals, with r²SCAN's elastic constants, Slack's was typically off by a factor of 2.6, either way. The ground state's own program gives the stresses. Our own scripts fit the elastic constants to them, and apply the published formulas.", "caveats": ["The ground state's runs didn't search the filling of the open d or f shell, so a state of lower energy, perhaps with a gap, may have been missed."]}, "structure": {"cell": {"a": 6.625}, "sites": [["Eu", "4a", 0, 0, 0], ["Te", "4b", 0.5, 0.5, 0.5]], "relaxed_in": "revPBE", "starting_structure": "a measured one from the Crystallography Open Database"}, "values": {"longitudinal_sound_speed_of_a_polycrystal_in_km/s": 3.02, "shear_sound_speed_of_a_polycrystal_in_km/s": 1.84, "Debye_mean_of_the_sound_speeds_in_km/s": 1.99, "highest_sound_speed_in_any_direction_in_km/s": 3.47, "lowest_sound_speed_in_any_direction_in_km/s": 1.54, "acoustic_impedance_of_a_polycrystal_in_MRayl": 19.3, "Debye_temperature_from_the_elastic_constants_in_K": 179, "least_lattice_thermal_conductivity_at_300_K_by_Cahill's_model_in_W/(m_K)": 0.33, "lattice_thermal_conductivity_at_300_K_by_Slack's_formula_in_W/(m_K)": null}, "notes_on_the_results": {"notes": ["Sound, from the elastic constants by the DFT code's revPBE: in a polycrystal 3.02 km/s lengthwise and 1.84 in shear, from a bulk modulus of 29.5 GPa, a shear modulus of 21.5 GPa and a density of 6.38 g/cm³. Its acoustic impedance is 19.3 MRayl.", "The three waves' speeds in km/s are 3.47, 1.54 and 1.54 along a. Over all directions they range from 1.54 to 3.47.", "Debye temperature: 179 K, from a mean speed of 1.99 km/s, which is over the single crystal's directions and weights the slowest waves most.", "Cahill's model gives 0.33 W/(m K) at 300 K for the conductivity that its lattice would have as a glass, which is roughly the least that it could have.", "In revPBE it is a metal, whose electrons carry and scatter heat, so Slack's estimate is left out."]}, "run_times": {"this_calculation": ["revPBE relaxation in a fixed cell for the elastic constants, 2 runs (2 atoms, 18×18×18 k-mesh, spin-polarised, 1 step): 1.7 to 1.8 min each on 16 vCPUs (Intel Xeon).", "revPBE relaxation in a fixed cell for the elastic constants (2 atoms, 18×18×18 k-mesh, spin-polarised, 1 step): 27 s on 4 vCPUs (Intel Xeon).", "Together these used 58 vCPU-minutes."]}}